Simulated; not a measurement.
{"formula": "Sn6AsTe3S2", "space_group": "C2/m", "property": "optical response and colour of a metal", "method": {"name": "r²SCAN+rVV10", "program": "dft", "known_error": "In our tests on 21 metals, its reflectance near 633 nm missed the measured one by 4 percentage points in the median, but by 19 to 28 in copper, TiN and AuAl₂, and in an earlier test by 38 in VN."}, "notes": ["The spectrum is that of independent particles, without local fields or spin–orbit coupling. The free electrons' damping isn't calculated, but taken as 0.1 eV. The transitions between bands are smeared by 0.1 eV, and their lifetimes, which would smooth peaks and dips, are left out.", "A reflectance is a flat surface's at normal incidence, and the colour is that of its mirror reflection in daylight. They and ε are means over polarisations. The film is free-standing and has that mean ε, and the sunlight is AM1.5G. The sphere is far smaller than the wavelength, and a value for a range is a mean over photon energy.", "The lowest plasmon is taken as the first energy at which ε₁ rises through zero with an ε₂ under 2, or under 5 if that zero is sharp. The strongest peak of energy loss can lie far higher. Over 8 eV ε₁ often grazes zero, so the plasmon can be many eV wide, and another zero could have counted. Its energy hasn't been tested against measurement."], "values": {"unscreened_plasma_energy_of_free_electrons_eV": 3.64, "least_unscreened_plasma_energy_over_polarisations_eV": 3.45, "polarisation_of_plasmon_and_onset": "none, as they are those of the mean ε", "lowest_plasmon_eV": 15.43, "interband_onset_eV": null, "reflectance_percent": {"450 nm": 67, "550 nm": 69, "633 nm": 69, "650 nm": 69}, "permittivity_at_633_nm": {"ε1": -6.2, "ε2": 51}, "interband_ε2": {"0.5 eV": 25, "0.75 eV": 9.8, "1 eV": 11, "1.25 eV": 26, "1.5 eV": 46, "2 eV": 48, "3 eV": 18, "5 eV": 4.0}, "plasmonic_quality_−ε1/ε2_at_633_nm": 0.12, "colour_CIELAB": {"L*": 86, "a*": 0, "b*": 1, "C*": 1}, "sunlight_absorbed_by_an_opaque_piece_percent": 37, "daylight_through_a_10_nm_film_percent": 10, "width_of_hyperbolic_range_eV": 0.0, "absorption_of_a_small_sphere_in_water_um2_per_um3": {"400 to 700 nm": 8.7, "700 to 1350 nm": 1.8}, "mean_interband_ε2_from_800_to_2500_nm": 21}, "structure": {"cell": {"a": 7.383, "b": 12.784, "c": 7.388, "beta": 109.37}, "sites": [["Sn", "4i", 0.2537, 0, 0.7727], ["Sn", "8j", 0.2396, 0.1652, 0.2223], ["As", "2a", 0, 0, 0], ["Te", "2d", 0, 0.5, 0.5], ["Te", "4h", 0, 0.1644, 0.5], ["S", "4g", 0, 0.3299, 0]], "relaxed_in": "r²SCAN+rVV10", "starting_structure": "a calculated one from the Alexandria database"}, "ground_state": {"method": "r²SCAN+rVV10", "program": "dft", "energy_above_hull_meV_per_atom": 62, "magnetic_order": "none"}, "notes_on_the_results": {"notes": ["The free electrons' plasma energy is 3.64 eV (3.8 at 32° from c, 3.7 at 51° from a and 3.5 along b). The mean ε₁ first rises through zero at 0.71 eV, but with an ε₂ of 14 that is too damped to count as a plasmon. The lowest zero that is sharp, or has little loss, is the plasmon at 15.43 eV.", "Up to 8 eV, the mean ε₂ of the transitions between bands has local peaks of 57 at 1.8 eV and 4.4 at 7.2 eV. It is already over 1 at 0.3 eV, the lowest energy that is looked at, so no onset is given. A clear window, in which it stays under 1 just above the plasmon, is looked for only where the plasmon lies under 5 eV.", "Between 0.5 and 5 eV, a small sphere of it in water absorbs with its most prominent peak at 0.72 eV, where its cross-section for each volume is 4.8 μm² per μm³ and ε is −1.7 + 15i for the polarisation that absorbs most. By 5 eV that cross-section has risen further, to 133. The sphere's plasmon needs ε₁ near −3.5 and a small ε₂.", "From 0.67 eV to 0.73 eV, ε₁ is negative for one polarisation and positive for another, and that is the widest of several such stretches. But to count as hyperbolic it has to be larger in size than ε₂ in both, and no such range is 0.05 eV wide. Within that stretch it comes nearest at 0.70 eV, where ε is −4.5 + 16i at 26° from c and 3.7 + 13i at 46° from a."]}, "run_times": {"this_property": ["r²SCAN+rVV10 single point with independent-particle optics (12 atoms, 192 k-points, 170 bands, k·p interpolation between the k-points): 1.9 min on 16 vCPUs (AMD EPYC)."]}}